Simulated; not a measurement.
{"formula": "K3Bi2InS6", "space_group": "C2/m", "property": "effective masses", "method": {"name": "r²SCAN+rVV10 without spin–orbit coupling or phonons, as the bare bands' conductivity masses, averaged over each edge's carriers at 300 K", "program": "The DFT code and BoltzTraP2 26.3.1", "known_error": "Without spin–orbit coupling, masses in compounds of Tl, Pb, Bi, Po or At can be far off, and in our tests on two lead chalcogenides were about four times the measured ones or more."}, "notes": ["A carrier's mass is the harmonic mean over directions.", "The distance to the next band is the least at one k-point, among the states within 0.1 eV of the edge.", "Spin–orbit coupling on its heavy atoms can change the masses markedly.", "Values are capped at 50 mₑ. A heavier mass is only rough, and the interpolation's noise can make it far too light.", "Coordinates of k are in the reciprocal axes of the conventional cell.", "The remaining notes are on the crystal's structure and ground state.", "Without spin–orbit coupling, the gap in r²SCAN+rVV10 of a compound of Pb, Bi or Po can be far wider than the real one, as it is in PbTe and Bi₂Te₃.", "With spin–orbit coupling a gap in r²SCAN+rVV10 is usually too narrow, so it needn't be nearer the real one than the gap without."], "values": {"electron_mass_mₑ": 0.35, "electron_masses_by_direction_mₑ": {"along a": 0.24, "along b": 0.24, "normal to the ab plane": 9.5}, "electron_density_of_states_mass_mₑ": 0.73, "effective_density_of_conduction_states_at_300_K_per_cm3": 1.6e+19, "conduction_bottom_at": "zone-boundary point k = (0, 0, 0.5)", "distance_to_the_next_conduction_band_eV": 0.32, "hole_mass_mₑ": 1.3, "hole_masses_by_direction_mₑ": {"along b": 0.84, "along a": 0.91, "normal to the ab plane": "over 50"}, "hole_density_of_states_mass_mₑ": 7.8, "effective_density_of_valence_states_at_300_K_per_cm3": 5.5e+20, "valence_top_at": "zone-boundary point k = (0.5, 0.5, −0.5)", "distance_to_the_next_valence_band_eV": 0.11}, "structure": {"cell": {"a": 7.001, "b": 12.124, "c": 7.665, "beta": 107.79}, "sites": [["K", "2a", 0, 0, 0], ["K", "4g", 0, 0.3285, 0], ["Bi", "4h", 0, 0.166, 0.5], ["In", "2d", 0, 0.5, 0.5], ["S", "4i", 0.2537, 0, 0.7084], ["S", "8j", 0.227, 0.3419, 0.7069]], "relaxed_in": "r²SCAN+rVV10", "starting_structure": "a calculated one from the Alexandria database"}, "ground_state": {"method": "r²SCAN+rVV10", "program": "dft", "energy_above_hull_meV_per_atom": 12, "magnetic_order": "none"}, "notes_on_the_results": {"notes": ["Holes, whose edge lies at the zone-boundary point k = (0.5, 0.5, −0.5): 0.84 mₑ along b, 0.91 along a and 80 normal to the ab plane, with a harmonic mean of 1.30. Their density-of-states mass, with all bands and valleys, is 7.84 mₑ. At the edge's own wavevector, the next band lies 0.80 eV lower. Among the states within 0.1 eV of the edge, that vertical distance falls to about 0.11 eV."]}, "run_times": {"this_property": ["r²SCAN+rVV10 single point with band energies, 6 runs (12 atoms, 32 k-points): from 8 s (bands at 298 k-points) to 33 s (bands at 265 k-points) on 16 vCPUs, summing to 1.8 min.", "r²SCAN+rVV10 single point with band energies (12 atoms, 32 k-points, bands at 1 k-point): 11 s on 4 vCPUs (Intel Xeon).", "BoltzTraP2, band interpolation and Boltzmann transport (12 atoms, 4 bands, 724 irreducible k-points): 38 s on 4 vCPUs (AMD EPYC).", "Together these used 32 vCPU-minutes."]}}